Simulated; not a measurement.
{"material": "amorphous Mg₂Pr₂O₅ on GaN", "family": "amorphous insulators on GaN and silicon carbide", "design": {"channel": "GaN", "host": "Pr", "guest": "Mg", "share": 0.5, "nitrogen": 0}, "what": "one periodic stack of amorphous Mg₂Pr₂O₅ and GaN(0001), with two interfaces", "formula": "Ga120Mg24Pr24H18N120O69", "method": "Quenched from the melt with the learned potential PET-MAD, and partly relaxed in r²SCAN (our DFT code) with the channel's inner planes held. The barriers use this stack's line-up, HSE06 edges for the channel, and dielectric-dependent PBE0 edges for the vibrating glass. The channel is two mirrored halves, whose backs are capped with hydrogen and face each other across a gap.", "check_against_measurements": {"summary": "Barriers for holes were compared with 18 photoemission values from three groups, mostly of simple oxides on GaN. A change of insulator within one group's values was 0.63 eV off, against 1.03 eV for predicting no change, but among the metal oxides alone it was hardly better than predicting no change. Barriers for electrons failed the same check (1.6 eV off, no better than no change), and oxynitrides, the interface's own dipole and the other properties are unchecked.", "properties": {"barrier for holes": {"bar": "missed, with an error in a change of 0.63 eV, where 0.5 was allowed and predicting no change gives 1.03", "least_change_taken_as_resolved": "0.65 eV"}}, "failed": {"barrier for electrons": "an error in a change of 1.63 eV, against a bar of 0.50 and 1.60 for predicting no change"}}, "known_limit": "Against 12 measured cases on GaN and SiC, ten of this method's conduction edges were within about 0.8 eV, as often high as low. MgO's was about 3 eV too low, and that of an oxide of Al and Ti 1.5 eV too high. So a change in the barrier for electrons between insulators was no better than predicting none. Where our DFT code holds a lanthanide's 4f shell in the core, it uses pslibrary's PAW files with an added f projector. That projector was set by agreement with VASP, so a repeat in VASP isn't wholly independent.", "caveats": ["The learned potential treated Pr as La. DFT has Pr with its 4f shell in the core, so the edges leave out any 4f levels.", "By our own rule, a cell is partly crystallised if its cations' strongest Bragg peak is over half a perfect crystal's. Glassy ones have 0.15 to 0.4 of it, and some lie between.", "The hybrid's gaps of these glasses can miss those of real films by about 2 eV either way. Silica's is 9.9 eV against a measured 8.9 (Afanas'ev and Stesmans, 2000), and MgO's barriers on GaN are 2.3 eV for holes and 0.1 for electrons, against a measured 1.2 and 2.8 (Supardan and colleagues, 2019)."], "against_photoemission": "This very pair wasn't compared. In the check's MgO on GaN, the insulator's conduction edge over the channel's valence edge is 2.91 eV below one group's measured value, and the barrier for holes is 1.12 eV above one group's measured value. This design may miss by another amount.", "quench_ps": 13.8, "partly_crystallised": false, "strongest_bragg_peak_of_the_cations": 0.25, "barriers_ev": {"electrons": 1.298, "holes": 0.709}, "r2scan_gap_at_one_k_point_ev": 2.338, "largest_force_left_ev_angstrom": 0.088, "structure_from_learned_potential": {"lattice_angstrom": [[9.567, 5.524, 0.0], [-9.567, 5.524, 0.0], [0.0, 0.0, 47.007]], "sites_fractional": [["Ga", 0.9991, 0.4968, 0.5984], ["Ga", 0.1658, 0.8289, 0.5992], ["Ga", 0.9966, 0.9957, 0.598], ["Ga", 0.1656, 0.326, 0.5942], ["Ga", 0.3282, 0.6555, 0.5981], ["Ga", 0.3285, 0.1649, 0.5982], ["Ga", 0.5044, 0.5001, 0.595], ["Ga", 0.6603, 0.8295, 0.5967], ["Ga", 0.4964, 0.9987, 0.5987], ["Ga", 0.6643, 0.3297, 0.5885], ["Ga", 0.8331, 0.667, 0.5976], ["Ga", 0.8292, 0.1611, 0.5953], ["N", 0.1645, 0.6623, 0.5842], ["N", 0.3306, 0.9976, 0.5846], ["N", 0.1627, 0.1587, 0.5824], ["N", 0.3337, 0.4948, 0.5823], ["N", 0.4923, 0.8301, 0.5842], ["N", 0.4964, 0.3277, 0.5823], ["N", 0.6696, 0.6678, 0.5826], ["N", 0.8295, 0.9951, 0.5832], ["N", 0.6615, 0.161, 0.5826], ["N", 0.8327, 0.4984, 0.5836], ["N", 0.0006, 0.8301, 0.5841], ["N", 0.9981, 0.3311, 0.5832], ["Ga", 0.167, 0.6668, 0.5424], ["Ga", 0.3326, 0.9994, 0.5426], ["Ga", 0.166, 0.1649, 0.5414], ["Ga", 0.3333, 0.5001, 0.5412], ["Ga", 0.4986, 0.8327, 0.5422], ["Ga", 0.4971, 0.3322, 0.5405], ["Ga", 0.6678, 0.6676, 0.5414], ["Ga", 0.8334, 0.9988, 0.5417], ["Ga", 0.6655, 0.1633, 0.5404], ["Ga", 0.8358, 0.5022, 0.541], ["Ga", 0.001, 0.8336, 0.5423], ["Ga", 1.0, 0.3337, 0.5416], ["N", 0.0, 0.5, 0.528], ["N", 0.1667, 0.8333, 0.528], ["N", 0.0, 0.0, 0.528], ["N", 0.1667, 0.3333, 0.528], ["N", 0.3333, 0.6667, 0.528], ["N", 0.3333, 0.1667, 0.528], ["N", 0.5, 0.5, 0.528], ["N", 0.6667, 0.8333, 0.528], ["N", 0.5, 0.0, 0.528], ["N", 0.6667, 0.3333, 0.528], ["N", 0.8333, 0.6667, 0.528], ["N", 0.8333, 0.1667, 0.528], ["Ga", 0.0, 0.5, 0.4864], ["Ga", 0.1667, 0.8333, 0.4864], ["Ga", 0.0, 0.0, 0.4864], ["Ga", 0.1667, 0.3333, 0.4864], ["Ga", 0.3333, 0.6667, 0.4864], ["Ga", 0.3333, 0.1667, 0.4864], ["Ga", 0.5, 0.5, 0.4864], ["Ga", 0.6667, 0.8333, 0.4864], ["Ga", 0.5, 0.0, 0.4864], ["Ga", 0.6667, 0.3333, 0.4864], ["Ga", 0.8333, 0.6667, 0.4864], ["Ga", 0.8333, 0.1667, 0.4864], ["N", 0.1667, 0.6667, 0.4728], ["N", 0.3333, 1.0, 0.4728], ["N", 0.1667, 0.1667, 0.4728], ["N", 0.3333, 0.5, 0.4728], ["N", 0.5, 0.8333, 0.4728], ["N", 0.5, 0.3333, 0.4728], ["N", 0.6667, 0.6667, 0.4728], ["N", 0.8333, 1.0, 0.4728], ["N", 0.6667, 0.1667, 0.4728], ["N", 0.8333, 0.5, 0.4728], ["N", 0.0, 0.8333, 0.4728], ["N", 1.0, 0.3333, 0.4728], ["Ga", 0.1667, 0.6667, 0.4311], ["Ga", 0.3333, 1.0, 0.4311], ["Ga", 0.1667, 0.1667, 0.4311], ["Ga", 0.3333, 0.5, 0.4311], ["Ga", 0.5, 0.8333, 0.4311], ["Ga", 0.5, 0.3333, 0.4311], ["Ga", 0.6667, 0.6667, 0.4311], ["Ga", 0.8333, 1.0, 0.4311], ["Ga", 0.6667, 0.1667, 0.4311], ["Ga", 0.8333, 0.5, 0.4311], ["Ga", 0.0, 0.8333, 0.4311], ["Ga", 1.0, 0.3333, 0.4311], ["N", 0.0, 0.5, 0.4175], ["N", 0.1667, 0.8333, 0.4175], ["N", 0.0, 0.0, 0.4175], ["N", 0.1667, 0.3333, 0.4175], ["N", 0.3333, 0.6667, 0.4175], ["N", 0.3333, 0.1667, 0.4175], ["N", 0.5, 0.5, 0.4175], ["N", 0.6667, 0.8333, 0.4175], ["N", 0.5, 0.0, 0.4175], ["N", 0.6667, 0.3333, 0.4175], ["N", 0.8333, 0.6667, 0.4175], ["N", 0.8333, 0.1667, 0.4175], ["Ga", 0.0, 0.5, 0.3759], ["Ga", 0.1667, 0.8333, 0.3759], ["Ga", 0.0, 0.0, 0.3759], ["Ga", 0.1667, 0.3333, 0.3759], ["Ga", 0.3333, 0.6667, 0.3759], ["Ga", 0.3333, 0.1667, 0.3759], ["Ga", 0.5, 0.5, 0.3759], ["Ga", 0.6667, 0.8333, 0.3759], ["Ga", 0.5, 0.0, 0.3759], ["Ga", 0.6667, 0.3333, 0.3759], ["Ga", 0.8333, 0.6667, 0.3759], ["Ga", 0.8333, 0.1667, 0.3759], ["N", 0.1667, 0.6667, 0.3623], ["N", 0.3333, 1.0, 0.3623], ["N", 0.1667, 0.1667, 0.3623], ["N", 0.3333, 0.5, 0.3623], ["N", 0.5, 0.8333, 0.3623], ["N", 0.5, 0.3333, 0.3623], ["N", 0.6667, 0.6667, 0.3623], ["N", 0.8333, 1.0, 0.3623], ["N", 0.6667, 0.1667, 0.3623], ["N", 0.8333, 0.5, 0.3623], ["N", 0.0, 0.8333, 0.3623], ["N", 1.0, 0.3333, 0.3623], ["H", 0.3333, 1.0, 0.3406], ["H", 0.1667, 0.1667, 0.3406], ["H", 0.3333, 0.5, 0.3406], ["H", 0.5, 0.8333, 0.3406], ["H", 0.6667, 0.6667, 0.3406], ["H", 0.6667, 0.1667, 0.3406], ["H", 0.8333, 0.5, 0.3406], ["H", 0.0, 0.8333, 0.3406], ["H", 1.0, 0.3333, 0.3406], ["Ga", 0.0011, 0.4982, 0.0094], ["Ga", 0.1641, 0.829, 0.0009], ["Ga", 0.0022, 0.0015, 0.0003], ["Ga", 0.1734, 0.3509, 0.9993], ["Ga", 0.347, 0.6757, 0.9989], ["Ga", 0.3345, 0.1668, 0.9981], ["Ga", 0.5006, 0.4994, 0.0008], ["Ga", 0.6731, 0.8362, 0.0001], ["Ga", 0.5135, 0.0081, 0.0006], ["Ga", 0.6724, 0.3353, 0.0005], ["Ga", 0.8316, 0.6659, 0.9973], ["Ga", 0.8405, 0.1656, 0.9995], ["N", 0.1719, 0.6653, 0.0135], ["N", 0.3362, 0.999, 0.0122], ["N", 0.1717, 0.1762, 0.0117], ["N", 0.3394, 0.5086, 0.0142], ["N", 0.5074, 0.84, 0.0142], ["N", 0.5024, 0.3309, 0.0134], ["N", 0.6691, 0.6664, 0.0135], ["N", 0.8374, 0.001, 0.0145], ["N", 0.6766, 0.1722, 0.0141], ["N", 0.8361, 0.504, 0.014], ["N", 0.9989, 0.8311, 0.0133], ["N", 0.0016, 0.3321, 0.0154], ["Ga", 0.1701, 0.6688, 0.0562], ["Ga", 0.3344, 0.0007, 0.0546], ["Ga", 0.1679, 0.1681, 0.0543], ["Ga", 0.3341, 0.5012, 0.0554], ["Ga", 0.5013, 0.8342, 0.0553], ["Ga", 0.4996, 0.3326, 0.055], ["Ga", 0.6671, 0.6669, 0.0549], ["Ga", 0.8335, 0.9998, 0.0554], ["Ga", 0.6683, 0.1674, 0.0554], ["Ga", 0.8312, 0.501, 0.0563], ["Ga", 0.9989, 0.8328, 0.0549], ["Ga", 0.0, 0.3303, 0.0567], ["N", 0.0, 0.5, 0.0689], ["N", 0.1667, 0.8333, 0.0689], ["N", 0.0, 0.0, 0.0689], ["N", 0.1667, 0.3333, 0.0689], ["N", 0.3333, 0.6667, 0.0689], ["N", 0.3333, 0.1667, 0.0689], ["N", 0.5, 0.5, 0.0689], ["N", 0.6667, 0.8333, 0.0689], ["N", 0.5, 0.0, 0.0689], ["N", 0.6667, 0.3333, 0.0689], ["N", 0.8333, 0.6667, 0.0689], ["N", 0.8333, 0.1667, 0.0689], ["Ga", 0.0, 0.5, 0.1105], ["Ga", 0.1667, 0.8333, 0.1105], ["Ga", 0.0, 0.0, 0.1105], ["Ga", 0.1667, 0.3333, 0.1105], ["Ga", 0.3333, 0.6667, 0.1105], ["Ga", 0.3333, 0.1667, 0.1105], ["Ga", 0.5, 0.5, 0.1105], ["Ga", 0.6667, 0.8333, 0.1105], ["Ga", 0.5, 0.0, 0.1105], ["Ga", 0.6667, 0.3333, 0.1105], ["Ga", 0.8333, 0.6667, 0.1105], ["Ga", 0.8333, 0.1667, 0.1105], ["N", 0.1667, 0.6667, 0.1241], ["N", 0.3333, 1.0, 0.1241], ["N", 0.1667, 0.1667, 0.1241], ["N", 0.3333, 0.5, 0.1241], ["N", 0.5, 0.8333, 0.1241], ["N", 0.5, 0.3333, 0.1241], ["N", 0.6667, 0.6667, 0.1241], ["N", 0.8333, 1.0, 0.1241], ["N", 0.6667, 0.1667, 0.1241], ["N", 0.8333, 0.5, 0.1241], ["N", 0.0, 0.8333, 0.1241], ["N", 1.0, 0.3333, 0.1241], ["Ga", 0.1667, 0.6667, 0.1658], ["Ga", 0.3333, 1.0, 0.1658], ["Ga", 0.1667, 0.1667, 0.1658], ["Ga", 0.3333, 0.5, 0.1658], ["Ga", 0.5, 0.8333, 0.1658], ["Ga", 0.5, 0.3333, 0.1658], ["Ga", 0.6667, 0.6667, 0.1658], ["Ga", 0.8333, 1.0, 0.1658], ["Ga", 0.6667, 0.1667, 0.1658], ["Ga", 0.8333, 0.5, 0.1658], ["Ga", 0.0, 0.8333, 0.1658], ["Ga", 1.0, 0.3333, 0.1658], ["N", 0.0, 0.5, 0.1794], ["N", 0.1667, 0.8333, 0.1794], ["N", 0.0, 0.0, 0.1794], ["N", 0.1667, 0.3333, 0.1794], ["N", 0.3333, 0.6667, 0.1794], ["N", 0.3333, 0.1667, 0.1794], ["N", 0.5, 0.5, 0.1794], ["N", 0.6667, 0.8333, 0.1794], ["N", 0.5, 0.0, 0.1794], ["N", 0.6667, 0.3333, 0.1794], ["N", 0.8333, 0.6667, 0.1794], ["N", 0.8333, 0.1667, 0.1794], ["Ga", 0.0, 0.5, 0.221], ["Ga", 0.1667, 0.8333, 0.221], ["Ga", 0.0, 0.0, 0.221], ["Ga", 0.1667, 0.3333, 0.221], ["Ga", 0.3333, 0.6667, 0.221], ["Ga", 0.3333, 0.1667, 0.221], ["Ga", 0.5, 0.5, 0.221], ["Ga", 0.6667, 0.8333, 0.221], ["Ga", 0.5, 0.0, 0.221], ["Ga", 0.6667, 0.3333, 0.221], ["Ga", 0.8333, 0.6667, 0.221], ["Ga", 0.8333, 0.1667, 0.221], ["N", 0.1667, 0.6667, 0.2346], ["N", 0.3333, 1.0, 0.2346], ["N", 0.1667, 0.1667, 0.2346], ["N", 0.3333, 0.5, 0.2346], ["N", 0.5, 0.8333, 0.2346], ["N", 0.5, 0.3333, 0.2346], ["N", 0.6667, 0.6667, 0.2346], ["N", 0.8333, 1.0, 0.2346], ["N", 0.6667, 0.1667, 0.2346], ["N", 0.8333, 0.5, 0.2346], ["N", 0.0, 0.8333, 0.2346], ["N", 1.0, 0.3333, 0.2346], ["H", 0.3333, 1.0, 0.2563], ["H", 0.1667, 0.1667, 0.2563], ["H", 0.3333, 0.5, 0.2563], ["H", 0.5, 0.8333, 0.2563], ["H", 0.6667, 0.6667, 0.2563], ["H", 0.6667, 0.1667, 0.2563], ["H", 0.8333, 0.5, 0.2563], ["H", 0.0, 0.8333, 0.2563], ["H", 1.0, 0.3333, 0.2563], ["O", 0.5623, 0.8221, 0.9042], ["O", 0.7308, 0.5173, 0.8565], ["O", 0.9582, 0.6099, 0.6958], ["Pr", 0.8242, 0.5836, 0.8092], ["Mg", 0.9929, 0.3884, 0.8858], ["Pr", 0.3787, 0.7864, 0.8758], ["O", 0.1745, 0.8015, 0.7511], ["O", 0.6673, 0.6103, 0.6917], ["Mg", 0.5526, 0.3974, 0.7635], ["O", 0.6449, 0.3489, 0.6726], ["O", 0.5711, 0.0432, 0.746], ["O", 0.8016, 0.7396, 0.9005], ["Mg", 0.7279, 0.4585, 0.7115], ["Mg", 0.7411, 0.1467, 0.8433], ["O", 0.3481, 0.1536, 0.9583], ["O", 0.7094, 0.8642, 0.752], ["O", 0.9935, 0.4889, 0.6381], ["Pr", 0.1329, 0.8797, 0.8121], ["Pr", 0.1594, 0.6037, 0.9369], ["O", 0.5871, 0.3992, 0.9097], ["O", 0.8865, 0.3505, 0.8502], ["Pr", 0.0035, 0.8401, 0.9302], ["O", 0.6512, 0.3577, 0.7943], ["O", 0.9692, 0.9614, 0.7042], ["Mg", 0.0021, 0.6554, 0.6543], ["O", 0.6842, 0.9648, 0.6877], ["O", 0.2016, 0.5589, 0.8907], ["Mg", 0.3419, 0.9743, 0.9513], ["Mg", 0.7035, 0.6981, 0.7673], ["Mg", 0.3414, 0.4547, 0.6474], ["O", 0.4969, 0.0162, 0.639], ["O", 0.9838, 0.9872, 0.637], ["O", 0.4745, 0.59, 0.8651], ["Pr", 0.064, 0.1997, 0.9361], ["O", 0.9805, 0.6273, 0.9092], ["O", 0.8616, 0.1748, 0.9609], ["Mg", 0.5212, 0.8445, 0.7425], ["Pr", 0.8513, 0.9767, 0.799], ["Mg", 0.3197, 0.0027, 0.6523], ["O", 0.0901, 0.2813, 0.8883], ["O", 0.5384, 0.0336, 0.9604], ["O", 0.4809, 0.4754, 0.9625], ["Mg", 0.5101, 0.3311, 0.9481], ["Pr", 0.1828, 0.3049, 0.7816], ["Mg", 0.7242, 0.2065, 0.9436], ["O", 0.4008, 0.7586, 0.7773], ["O", 0.0041, 0.0003, 0.9618], ["O", 0.0944, 0.0965, 0.8094], ["O", 0.6854, 0.344, 0.9613], ["Pr", 0.7044, 0.1794, 0.6715], ["O", 0.3255, 0.619, 0.6369], ["O", 0.5148, 0.4907, 0.633], ["O", 0.8371, 0.0367, 0.8493], ["Pr", 0.4462, 0.6262, 0.8104], ["Pr", 0.3787, 0.0635, 0.7436], ["O", 0.3672, 0.7132, 0.9601], ["O", 0.4217, 0.7206, 0.7096], ["Mg", 0.1976, 0.6434, 0.7659], ["O", 0.162, 0.3126, 0.6334], ["O", 0.326, 0.0655, 0.6919], ["O", 0.9966, 0.502, 0.7856], ["O", 0.3578, 0.2457, 0.7757], ["Pr", 0.4454, 0.2073, 0.8211], ["Pr", 0.7869, 0.2747, 0.7707], ["O", 0.9284, 0.8108, 0.7803], ["Mg", 0.7329, 0.3525, 0.8746], ["Pr", 0.3728, 0.1217, 0.8917], ["Pr", 0.7113, 0.802, 0.8622], ["Mg", 0.4519, 0.2695, 0.6865], ["O", 0.7594, 0.5673, 0.7498], ["O", 0.581, 0.1738, 0.8602], ["O", 0.3417, 0.911, 0.9123], ["O", 0.6665, 0.8337, 0.9616], ["Pr", 0.0772, 0.0952, 0.8599], ["Pr", 0.9743, 0.7687, 0.7324], ["Pr", 0.6112, 0.6555, 0.9316], ["O", 0.2625, 0.0143, 0.8511], ["O", 0.1632, 0.8112, 0.9618], ["O", 0.8226, 0.1799, 0.6335], ["Mg", 0.0441, 0.486, 0.8258], ["O", 0.6881, 0.7154, 0.8108], ["O", 0.1729, 0.821, 0.639], ["O", 0.8164, 0.6461, 0.9582], ["O", 0.5022, 0.5441, 0.7673], ["O", 0.943, 0.8424, 0.8478], ["O", 0.7014, 0.0916, 0.8032], ["O", 0.9498, 0.1758, 0.7665], ["O", 0.3591, 0.3015, 0.8611], ["Mg", 0.0043, 0.3234, 0.645], ["O", 0.2069, 0.4483, 0.8253], ["O", 0.1563, 0.4048, 0.9625], ["O", 0.139, 0.0576, 0.9059], ["O", 0.5253, 0.3203, 0.7257], ["O", 0.8371, 0.6581, 0.6372], ["Mg", 0.9231, 0.6762, 0.8711], ["O", 0.3722, 0.0079, 0.7957], ["Pr", 0.4506, 0.5347, 0.7187], ["Mg", 0.5445, 0.4607, 0.8729], ["Mg", 0.6651, 0.5146, 0.6554], ["Pr", 0.0506, 0.4627, 0.7087], ["O", 0.3353, 0.3645, 0.6844], ["Mg", 0.2683, 0.4344, 0.8673], ["Pr", 0.4584, 0.8089, 0.664], ["O", 0.8219, 0.3219, 0.7205], ["O", 0.5032, 0.8362, 0.8344], ["Pr", 0.8464, 0.062, 0.7234], ["O", 0.318, 0.1623, 0.6371], ["O", 0.197, 0.4783, 0.7453], ["O", 0.9908, 0.2576, 0.6849], ["Mg", 0.7965, 0.4892, 0.9296], ["Mg", 0.5033, 0.9397, 0.799], ["O", 0.8245, 0.334, 0.9109], ["Pr", 0.7973, 0.8293, 0.666], ["Mg", 0.5328, 0.8735, 0.9424], ["O", 0.6359, 0.8188, 0.6353], ["Pr", 0.1389, 0.1406, 0.6703], ["O", 0.0403, 0.6598, 0.837]]}, "structure_after_r2scan": {"lattice_angstrom": [[9.567, 5.524, 0.0], [-9.567, 5.524, 0.0], [0.0, 0.0, 47.007]], "sites_fractional": [["Ga", 0.9992, 0.4981, 0.5984], ["Ga", 0.1656, 0.8292, 0.5997], ["Ga", 0.997, 0.9968, 0.5986], ["Ga", 0.1658, 0.3267, 0.5945], ["Ga", 0.3281, 0.6564, 0.5984], ["Ga", 0.3276, 0.1654, 0.5984], ["Ga", 0.5035, 0.5003, 0.5949], ["Ga", 0.6608, 0.8302, 0.597], ["Ga", 0.496, 0.9999, 0.5993], ["Ga", 0.6644, 0.3307, 0.5895], ["Ga", 0.833, 0.6684, 0.5982], ["Ga", 0.8305, 0.1631, 0.596], ["N", 0.1649, 0.6635, 0.5842], ["N", 0.3305, 0.998, 0.5848], ["N", 0.1622, 0.1594, 0.5824], ["N", 0.3334, 0.496, 0.5822], ["N", 0.4926, 0.8315, 0.5845], ["N", 0.4962, 0.3279, 0.5823], ["N", 0.6695, 0.6684, 0.5827], ["N", 0.83, 0.9966, 0.5834], ["N", 0.6615, 0.1616, 0.5829], ["N", 0.8325, 0.4997, 0.5838], ["N", 0.0007, 0.8311, 0.5844], ["N", 0.9986, 0.3325, 0.583], ["Ga", 0.1671, 0.6671, 0.5426], ["Ga", 0.3326, 0.9993, 0.5429], ["Ga", 0.1657, 0.1649, 0.5416], ["Ga", 0.3331, 0.5002, 0.5414], ["Ga", 0.4985, 0.833, 0.5426], ["Ga", 0.4972, 0.3321, 0.5408], ["Ga", 0.6679, 0.6678, 0.5416], ["Ga", 0.8335, 0.9991, 0.5421], ["Ga", 0.6655, 0.1636, 0.541], ["Ga", 0.8356, 0.5025, 0.5414], ["Ga", 0.001, 0.8338, 0.5427], ["Ga", 0.0002, 0.334, 0.5418], ["N", 0.0, 0.5, 0.528], ["N", 0.1667, 0.8333, 0.528], ["N", 0.0, 0.0, 0.528], ["N", 0.1667, 0.3333, 0.528], ["N", 0.3333, 0.6667, 0.528], ["N", 0.3333, 0.1667, 0.528], ["N", 0.5, 0.5, 0.528], ["N", 0.6667, 0.8333, 0.528], ["N", 0.5, 0.0, 0.528], ["N", 0.6667, 0.3333, 0.528], ["N", 0.8333, 0.6667, 0.528], ["N", 0.8333, 0.1667, 0.528], ["Ga", 0.0, 0.5, 0.4864], ["Ga", 0.1667, 0.8333, 0.4864], ["Ga", 0.0, 0.0, 0.4864], ["Ga", 0.1667, 0.3333, 0.4864], ["Ga", 0.3333, 0.6667, 0.4864], ["Ga", 0.3333, 0.1667, 0.4864], ["Ga", 0.5, 0.5, 0.4864], ["Ga", 0.6667, 0.8333, 0.4864], ["Ga", 0.5, 0.0, 0.4864], ["Ga", 0.6667, 0.3333, 0.4864], ["Ga", 0.8333, 0.6667, 0.4864], ["Ga", 0.8333, 0.1667, 0.4864], ["N", 0.1667, 0.6667, 0.4728], ["N", 0.3333, 1.0, 0.4728], ["N", 0.1667, 0.1667, 0.4728], ["N", 0.3333, 0.5, 0.4728], ["N", 0.5, 0.8333, 0.4728], ["N", 0.5, 0.3333, 0.4728], ["N", 0.6667, 0.6667, 0.4728], ["N", 0.8333, 1.0, 0.4728], ["N", 0.6667, 0.1667, 0.4728], ["N", 0.8333, 0.5, 0.4728], ["N", 0.0, 0.8333, 0.4728], ["N", 1.0, 0.3333, 0.4728], ["Ga", 0.1667, 0.6667, 0.4311], ["Ga", 0.3333, 1.0, 0.4311], ["Ga", 0.1667, 0.1667, 0.4311], ["Ga", 0.3333, 0.5, 0.4311], ["Ga", 0.5, 0.8333, 0.4311], ["Ga", 0.5, 0.3333, 0.4311], ["Ga", 0.6667, 0.6667, 0.4311], ["Ga", 0.8333, 1.0, 0.4311], ["Ga", 0.6667, 0.1667, 0.4311], ["Ga", 0.8333, 0.5, 0.4311], ["Ga", 0.0, 0.8333, 0.4311], ["Ga", 1.0, 0.3333, 0.4311], ["N", 0.0, 0.5, 0.4175], ["N", 0.1667, 0.8333, 0.4175], ["N", 0.0, 0.0, 0.4175], ["N", 0.1667, 0.3333, 0.4175], ["N", 0.3333, 0.6667, 0.4175], ["N", 0.3333, 0.1667, 0.4175], ["N", 0.5, 0.5, 0.4175], ["N", 0.6667, 0.8333, 0.4175], ["N", 0.5, 0.0, 0.4175], ["N", 0.6667, 0.3333, 0.4175], ["N", 0.8333, 0.6667, 0.4175], ["N", 0.8333, 0.1667, 0.4175], ["Ga", 0.0, 0.5, 0.3759], ["Ga", 0.1667, 0.8333, 0.3759], ["Ga", 0.0, 0.0, 0.3759], ["Ga", 0.1667, 0.3333, 0.3759], ["Ga", 0.3333, 0.6667, 0.3759], ["Ga", 0.3333, 0.1667, 0.3759], ["Ga", 0.5, 0.5, 0.3759], ["Ga", 0.6667, 0.8333, 0.3759], ["Ga", 0.5, 0.0, 0.3759], ["Ga", 0.6667, 0.3333, 0.3759], ["Ga", 0.8333, 0.6667, 0.3759], ["Ga", 0.8333, 0.1667, 0.3759], ["N", 0.1667, 0.6667, 0.3623], ["N", 0.3333, 1.0, 0.3623], ["N", 0.1667, 0.1667, 0.3623], ["N", 0.3333, 0.5, 0.3623], ["N", 0.5, 0.8333, 0.3623], ["N", 0.5, 0.3333, 0.3623], ["N", 0.6667, 0.6667, 0.3623], ["N", 0.8333, 1.0, 0.3623], ["N", 0.6667, 0.1667, 0.3623], ["N", 0.8333, 0.5, 0.3623], ["N", 0.0, 0.8333, 0.3623], ["N", 1.0, 0.3333, 0.3623], ["H", 0.3333, 1.0, 0.3406], ["H", 0.1667, 0.1667, 0.3406], ["H", 0.3333, 0.5, 0.3406], ["H", 0.5, 0.8333, 0.3406], ["H", 0.6667, 0.6667, 0.3406], ["H", 0.6667, 0.1667, 0.3406], ["H", 0.8333, 0.5, 0.3406], ["H", 0.0, 0.8333, 0.3406], ["H", 1.0, 0.3333, 0.3406], ["Ga", 0.0016, 0.4986, 0.0087], ["Ga", 0.1633, 0.829, 0.0003], ["Ga", 0.0019, 0.0021, 0.9996], ["Ga", 0.173, 0.3511, 0.9983], ["Ga", 0.3464, 0.6766, 0.9984], ["Ga", 0.3344, 0.1671, 0.9977], ["Ga", 0.5004, 0.5006, 0.0003], ["Ga", 0.6731, 0.8362, 0.0005], ["Ga", 0.5127, 0.0086, 0.0002], ["Ga", 0.672, 0.3364, 1.0], ["Ga", 0.8317, 0.6673, 0.9969], ["Ga", 0.8392, 0.1657, 0.9989], ["N", 0.1719, 0.6663, 0.0135], ["N", 0.3356, 0.9992, 0.0121], ["N", 0.1718, 0.1768, 0.0114], ["N", 0.3384, 0.5089, 0.0138], ["N", 0.5071, 0.8407, 0.0141], ["N", 0.5022, 0.3318, 0.0132], ["N", 0.6692, 0.6664, 0.0136], ["N", 0.8379, 0.0024, 0.0143], ["N", 0.6761, 0.173, 0.0138], ["N", 0.8366, 0.5048, 0.0136], ["N", 0.999, 0.8321, 0.0131], ["N", 0.0016, 0.3322, 0.0149], ["Ga", 0.17, 0.6689, 0.0558], ["Ga", 0.3342, 0.0007, 0.0543], ["Ga", 0.1678, 0.1685, 0.0539], ["Ga", 0.3339, 0.5012, 0.0549], ["Ga", 0.5012, 0.8344, 0.0551], ["Ga", 0.4995, 0.3327, 0.0547], ["Ga", 0.6671, 0.6667, 0.0548], ["Ga", 0.8337, 0.0001, 0.0552], ["Ga", 0.6681, 0.1674, 0.055], ["Ga", 0.8313, 0.5011, 0.0558], ["Ga", 0.9988, 0.8328, 0.0546], ["Ga", 0.9999, 0.3303, 0.0562], ["N", 0.0, 0.5, 0.0689], ["N", 0.1667, 0.8333, 0.0689], ["N", 0.0, 0.0, 0.0689], ["N", 0.1667, 0.3333, 0.0689], ["N", 0.3333, 0.6667, 0.0689], ["N", 0.3333, 0.1667, 0.0689], ["N", 0.5, 0.5, 0.0689], ["N", 0.6667, 0.8333, 0.0689], ["N", 0.5, 0.0, 0.0689], ["N", 0.6667, 0.3333, 0.0689], ["N", 0.8333, 0.6667, 0.0689], ["N", 0.8333, 0.1667, 0.0689], ["Ga", 0.0, 0.5, 0.1105], ["Ga", 0.1667, 0.8333, 0.1105], ["Ga", 0.0, 0.0, 0.1105], ["Ga", 0.1667, 0.3333, 0.1105], ["Ga", 0.3333, 0.6667, 0.1105], ["Ga", 0.3333, 0.1667, 0.1105], ["Ga", 0.5, 0.5, 0.1105], ["Ga", 0.6667, 0.8333, 0.1105], ["Ga", 0.5, 0.0, 0.1105], ["Ga", 0.6667, 0.3333, 0.1105], ["Ga", 0.8333, 0.6667, 0.1105], ["Ga", 0.8333, 0.1667, 0.1105], ["N", 0.1667, 0.6667, 0.1241], ["N", 0.3333, 1.0, 0.1241], ["N", 0.1667, 0.1667, 0.1241], ["N", 0.3333, 0.5, 0.1241], ["N", 0.5, 0.8333, 0.1241], ["N", 0.5, 0.3333, 0.1241], ["N", 0.6667, 0.6667, 0.1241], ["N", 0.8333, 1.0, 0.1241], ["N", 0.6667, 0.1667, 0.1241], ["N", 0.8333, 0.5, 0.1241], ["N", 0.0, 0.8333, 0.1241], ["N", 1.0, 0.3333, 0.1241], ["Ga", 0.1667, 0.6667, 0.1658], ["Ga", 0.3333, 1.0, 0.1658], ["Ga", 0.1667, 0.1667, 0.1658], ["Ga", 0.3333, 0.5, 0.1658], ["Ga", 0.5, 0.8333, 0.1658], ["Ga", 0.5, 0.3333, 0.1658], ["Ga", 0.6667, 0.6667, 0.1658], ["Ga", 0.8333, 1.0, 0.1658], ["Ga", 0.6667, 0.1667, 0.1658], ["Ga", 0.8333, 0.5, 0.1658], ["Ga", 0.0, 0.8333, 0.1658], ["Ga", 1.0, 0.3333, 0.1658], ["N", 0.0, 0.5, 0.1794], ["N", 0.1667, 0.8333, 0.1794], ["N", 0.0, 0.0, 0.1794], ["N", 0.1667, 0.3333, 0.1794], ["N", 0.3333, 0.6667, 0.1794], ["N", 0.3333, 0.1667, 0.1794], ["N", 0.5, 0.5, 0.1794], ["N", 0.6667, 0.8333, 0.1794], ["N", 0.5, 0.0, 0.1794], ["N", 0.6667, 0.3333, 0.1794], ["N", 0.8333, 0.6667, 0.1794], ["N", 0.8333, 0.1667, 0.1794], ["Ga", 0.0, 0.5, 0.221], ["Ga", 0.1667, 0.8333, 0.221], ["Ga", 0.0, 0.0, 0.221], ["Ga", 0.1667, 0.3333, 0.221], ["Ga", 0.3333, 0.6667, 0.221], ["Ga", 0.3333, 0.1667, 0.221], ["Ga", 0.5, 0.5, 0.221], ["Ga", 0.6667, 0.8333, 0.221], ["Ga", 0.5, 0.0, 0.221], ["Ga", 0.6667, 0.3333, 0.221], ["Ga", 0.8333, 0.6667, 0.221], ["Ga", 0.8333, 0.1667, 0.221], ["N", 0.1667, 0.6667, 0.2346], ["N", 0.3333, 1.0, 0.2346], ["N", 0.1667, 0.1667, 0.2346], ["N", 0.3333, 0.5, 0.2346], ["N", 0.5, 0.8333, 0.2346], ["N", 0.5, 0.3333, 0.2346], ["N", 0.6667, 0.6667, 0.2346], ["N", 0.8333, 1.0, 0.2346], ["N", 0.6667, 0.1667, 0.2346], ["N", 0.8333, 0.5, 0.2346], ["N", 0.0, 0.8333, 0.2346], ["N", 1.0, 0.3333, 0.2346], ["H", 0.3333, 1.0, 0.2563], ["H", 0.1667, 0.1667, 0.2563], ["H", 0.3333, 0.5, 0.2563], ["H", 0.5, 0.8333, 0.2563], ["H", 0.6667, 0.6667, 0.2563], ["H", 0.6667, 0.1667, 0.2563], ["H", 0.8333, 0.5, 0.2563], ["H", 0.0, 0.8333, 0.2563], ["H", 1.0, 0.3333, 0.2563], ["O", 0.5674, 0.822, 0.9052], ["O", 0.724, 0.5233, 0.8556], ["O", 0.9492, 0.6048, 0.6973], ["Pr", 0.8148, 0.5859, 0.8077], ["Mg", 0.9854, 0.3902, 0.8845], ["Pr", 0.3839, 0.7835, 0.8769], ["O", 0.1727, 0.8131, 0.7514], ["O", 0.6635, 0.6166, 0.6919], ["Mg", 0.5443, 0.4022, 0.764], ["O", 0.6413, 0.354, 0.6734], ["O", 0.5568, 0.0481, 0.7486], ["O", 0.8062, 0.7442, 0.8999], ["Mg", 0.7126, 0.4766, 0.7113], ["Mg", 0.7328, 0.1468, 0.8429], ["O", 0.3501, 0.1537, 0.9581], ["O", 0.7054, 0.8746, 0.7525], ["O", 0.9937, 0.4934, 0.6378], ["Pr", 0.123, 0.8856, 0.8113], ["Pr", 0.1572, 0.6023, 0.936], ["O", 0.5807, 0.4035, 0.909], ["O", 0.8802, 0.3533, 0.8488], ["Pr", 0.008, 0.842, 0.9291], ["O", 0.6405, 0.3588, 0.7945], ["O", 0.9693, 0.9632, 0.7042], ["Mg", 0.9989, 0.655, 0.6555], ["O", 0.6856, 0.9711, 0.687], ["O", 0.1989, 0.5609, 0.8902], ["Mg", 0.3408, 0.973, 0.9501], ["Mg", 0.6968, 0.7059, 0.767], ["Mg", 0.3408, 0.4583, 0.6482], ["O", 0.4943, 0.0185, 0.64], ["O", 0.9831, 0.9883, 0.6374], ["O", 0.4677, 0.5953, 0.8648], ["Pr", 0.0539, 0.1956, 0.9348], ["O", 0.9786, 0.6256, 0.9085], ["O", 0.8562, 0.1752, 0.9603], ["Mg", 0.5172, 0.8547, 0.7429], ["Pr", 0.8468, 0.9835, 0.7987], ["Mg", 0.3145, 0.0041, 0.6535], ["O", 0.0811, 0.282, 0.888], ["O", 0.5368, 0.0332, 0.9601], ["O", 0.4828, 0.4794, 0.9621], ["Mg", 0.5079, 0.3333, 0.9474], ["Pr", 0.173, 0.3098, 0.7824], ["Mg", 0.7191, 0.2069, 0.9426], ["O", 0.3947, 0.7626, 0.7773], ["O", 0.004, 0.9993, 0.9613], ["O", 0.0903, 0.101, 0.8094], ["O", 0.6839, 0.3459, 0.9608], ["Pr", 0.7035, 0.1842, 0.6717], ["O", 0.3257, 0.6221, 0.6369], ["O", 0.5106, 0.4882, 0.6327], ["O", 0.8307, 0.038, 0.8491], ["Pr", 0.4411, 0.6349, 0.8104], ["Pr", 0.3662, 0.0707, 0.745], ["O", 0.3646, 0.7166, 0.9599], ["O", 0.4225, 0.7327, 0.7094], ["Mg", 0.1949, 0.6519, 0.7653], ["O", 0.1628, 0.3156, 0.6334], ["O", 0.3125, 0.0723, 0.6924], ["O", 0.9911, 0.4994, 0.7821], ["O", 0.3472, 0.2503, 0.7751], ["Pr", 0.4311, 0.2099, 0.8208], ["Pr", 0.7673, 0.2665, 0.7704], ["O", 0.9215, 0.816, 0.7799], ["Mg", 0.7263, 0.357, 0.8727], ["Pr", 0.3678, 0.1232, 0.8904], ["Pr", 0.7097, 0.8037, 0.8611], ["Mg", 0.4493, 0.2748, 0.688], ["O", 0.7551, 0.5734, 0.7504], ["O", 0.5717, 0.1791, 0.8591], ["O", 0.3363, 0.9131, 0.911], ["O", 0.6675, 0.8334, 0.9622], ["Pr", 0.0708, 0.0959, 0.8594], ["Pr", 0.9698, 0.774, 0.7327], ["Pr", 0.6199, 0.6605, 0.9312], ["O", 0.2515, 0.0203, 0.8508], ["O", 0.1608, 0.8094, 0.9612], ["O", 0.8264, 0.1884, 0.6338], ["Mg", 0.0359, 0.4886, 0.8234], ["O", 0.6829, 0.7211, 0.811], ["O", 0.1715, 0.8208, 0.6394], ["O", 0.8171, 0.6497, 0.9577], ["O", 0.497, 0.5509, 0.7677], ["O", 0.9389, 0.847, 0.8473], ["O", 0.695, 0.0909, 0.8031], ["O", 0.9438, 0.1819, 0.7668], ["O", 0.3507, 0.3051, 0.8604], ["Mg", 0.0084, 0.3306, 0.6461], ["O", 0.2026, 0.4538, 0.8242], ["O", 0.1532, 0.402, 0.9613], ["O", 0.1345, 0.06, 0.906], ["O", 0.5234, 0.3237, 0.7266], ["O", 0.8354, 0.662, 0.6379], ["Mg", 0.9191, 0.6794, 0.8698], ["O", 0.3607, 0.0107, 0.796], ["Pr", 0.4288, 0.5373, 0.7205], ["Mg", 0.5364, 0.4635, 0.8719], ["Mg", 0.6609, 0.5188, 0.6558], ["Pr", 0.0315, 0.4522, 0.7122], ["O", 0.3342, 0.3695, 0.685], ["Mg", 0.2614, 0.4355, 0.8668], ["Pr", 0.464, 0.8146, 0.6636], ["O", 0.8098, 0.2812, 0.7203], ["O", 0.4994, 0.8426, 0.8346], ["Pr", 0.8477, 0.0686, 0.7234], ["O", 0.3132, 0.1609, 0.6369], ["O", 0.2035, 0.4854, 0.7444], ["O", 0.002, 0.265, 0.6852], ["Mg", 0.7943, 0.4908, 0.9285], ["Mg", 0.4947, 0.9454, 0.7988], ["O", 0.8149, 0.3327, 0.9095], ["Pr", 0.7981, 0.8351, 0.667], ["Mg", 0.5361, 0.8732, 0.9432], ["O", 0.6374, 0.8193, 0.6353], ["Pr", 0.1389, 0.1452, 0.6708], ["O", 0.0286, 0.6603, 0.834]]}, "definitions": "The barrier for holes is the channel's valence edge less the insulator's, and that for electrons is the insulator's conduction edge less the channel's. By our own rule, the glass's valence edge passes over one filled level for every 20 anions, which in oxides usually puts it 0.2 to 0.7 eV under the highest, and with nitrogen can put it further. Its conduction edge passes over up to as many empty levels that are spread over fewer than ten atoms.", "run_times": ["r²SCAN and HSE06 on the channel's crystal in our DFT code (4 atoms): 11 s on 16 vCPUs (Intel Xeon).", "melt, quench and vibrations of the glass with PET-MAD, 6 runs (108 atoms): 841 to 1,004 s each on 4 vCPUs (Intel Xeon).", "r²SCAN relaxation of the glass in our DFT code, 6 runs (108 atoms): 137 to 1,464 s each on 16 vCPUs (AMD EPYC, Intel Xeon).", "levels of the glass in our DFT code, once with HSE06 and twice with dielectric-dependent PBE0, 6 runs (108 atoms): 282 to 1,010 s each on 16 vCPUs (AMD EPYC, Intel Xeon).", "melt and quench of the insulator on the channel with PET-MAD, 10 runs (285 atoms): 1,352 to 2,229 s each on 16 vCPUs (AMD EPYC).", "r²SCAN relaxation of the stack in our DFT code, 10 runs (375 atoms): 516 to 1,928 s each on 16 vCPUs (AMD EPYC, Intel Xeon)."]}